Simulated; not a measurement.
{"property": "capture of carriers at a defect's level", "host": "wurtzite AlN", "formula": "AlN", "space_group": "P6_3mc", "defect": "Li on a site of Al next to Mg on a site of Al", "symbol": "Li_Al–Mg_Al", "level": "(0/-1)", "method": "Every value is calculated by DFT, and not measured, in our plane-wave PAW DFT code. Each is under its method's name: the screened hybrid HSE06; DD-r²SCAN, which is r²SCAN with a share of 1/ε∞ = 0.236 of unscreened exact exchange; the middle-range hybrid HISS; or plain r²SCAN, whose gap is too narrow. The cell has 160 sites, on r²SCAN's lattice, with one mean-value k-point and smooth cutoffs centred on 480 eV (HSE06 and HISS) and 510 eV (DD-r²SCAN and r²SCAN). Each charge's start came from a search of many sites, shapes and spins in r²SCAN and HSE06, on an earlier build. HSE06 relaxed those starts. To find two states that a downhill path joins, one charge's structure is then given the other charge and relaxed. Each method relaxed both states at those spins, and followed each along the line through the minima, with closed shells kept unpolarised. Lower electronic states were searched for at both minima's structures, and not at the other points. The points take a looser SCF tolerance than the default, which moved a test's energy by under 0.2 meV. Where the carrier leaves its orbital on the defect, the difference of the two curves is extended as a straight line. Levels have Kumagai and Oba's correction (Phys. Rev. B 89, 195205), and count from that method's own band edges. The ions beyond the cell are added, as a second vibration that a point charge displaces, to the relaxation energies, Huang–Rhys factors, light, barriers and cross-sections. Cross-sections follow Alkauskas, Yan and Van de Walle (Phys. Rev. B 90, 075202), on each method's anharmonic curves. All take HSE06's electron–phonon coupling with the bands within 26 meV of the edge, uncorrected for the cell's charge, and a point charge's Sommerfeld factor at HSE06's harmonic mean mass. That analysis is by our own code. There is no spin–orbit coupling, dispersion term, vibrational entropy or narrowing of the gap by vibrations.", "lab_check": {"result": "This kind missed most of the marks that were set before it was compared with measurements. Only its levels passed. The figures are HSE06's, mostly for Si, Ge and GaN, and no gate oxide or silicon nitride was checked.", "levels": "Passed in HSE06 and DD-r²SCAN, and missed in the other two. 55 of 57 were found, and missed by 0.13 eV on average (10% of the gap), and by up to 0.67. DD-r²SCAN's missed by 0.13, HISS's by 0.18 and r²SCAN's by 0.28. Differences within a host missed by 0.14 eV, which is 90% of their mean size, though those over 0.2 eV had the right sign in 93% of pairs. The only three in oxides (Ga₂O₃ and ZnO) were all about 0.4 eV too shallow (34 to 71% of their depth). HSE06's gaps of GaN and AlN are 8% too narrow, and the other hybrids' 5 to 16% too wide. Oxides' gaps may be further off.", "relaxation_energies": "Missed. 20 were too large by 0.17 eV on average (53% of the measured mean), as an offset and not a factor, and the other hybrids' were larger still. In GaN about 0.07 eV of that comes from how the measured ones are defined. Changes within a host were good to 28%, and those over 0.1 eV had the right sign in 96% of pairs. Ten phonon energies were 37% too low, largely as they leave out the ions beyond the cell.", "light": "Missed. All 16 energies were too low, by 0.45 eV on average (17%; DD-r²SCAN's missed by 12% and HISS's by 11%) and by up to 1.3 in ZnO, though changes over 0.2 eV within a host all had the right sign. Ten widths in GaN were within 11% on average, but their order was unreliable.", "cross_sections": "Missed badly. 30 of 44 got a value. The 16 that release under three times their relaxation energy were off by a median factor of 10, and by up to 10⁵. The other 14 were off by a median factor of about 6,000, and by up to 10¹⁰ or more, nearly all too low, as were all 7 at attractive centres.", "barriers": "Missed. The cross-sections' own had a value for only 11, which missed by 0.02 eV on average, or as much as their size. Of the 16 classical barriers on the curves, 8 were under 0.1 eV, and the rest were 0.12 to 2.3 eV. So a high barrier or a small cross-section here doesn't show that the real capture is slow."}, "known_error": "A random sample, of 69 levels of 25 defects, was repeated in HSE06 in a cell about twice as large, at one k-point. In gaps over 2 eV the levels moved by 0.3% of the gap on average, the relaxation energies by 1.5% of their mean and the barriers by 5% of theirs. In narrower gaps those were 1.3%, 7% and 27%, the last mostly in a few cases. Cross-sections typically moved under twofold, but at worst by over 10⁵ (in Ge). By the later, fuller set of those repeats, about one in nine distances between the minima, and one in seven Huang–Rhys factors, moved by 10% or more. Searching 26 crossings in all coordinates changed their barriers by about 20% of their mean, and lowered 5 by over 0.1 eV. In a small cell, VASP's HSE06 repeated 172 sums of the two relaxation energies to 0.3% of their mean in the wider gaps, and to 0.5% in the narrower. In one more it ended in another electronic state, and was 55% higher. A barrier that rests on an extended curve is rough. Searching 61 defects again, with three times the random moves, found a lower state at 7 of their 183 stable charges (4%).", "definitions": "Q is the mass-weighted distance along the straight line from the higher charge's minimum (x = 0) to the lower's (x = 1). A charge's relaxation energy is its energy at the other's structure above its own minimum. Its phonon energy is from the cell's curvature along Q about that minimum, and its Huang–Rhys factor counts the phonons in its relaxation. A barrier on the curves is the least classical energy at which the two states meet, with the carrier at its band's edge. Tunnelling or a crossing off the line can make a real activation energy far lower, and a repulsive centre's field adds to it. Marcus's is (released − λ)²/4λ, for the mean relaxation energy λ, where the two are within twofold. A capture is inverted if it releases more than the final charge's relaxation energy. Light's energies are vertical ones, between the level and that band's edge. They're given where they lie in the gap and both charges keep the carrier on the defect, and don't show that it glows. A width is at half height, for a Gaussian. It takes one vibration along the line for all those in the cell, and so is narrower than they would give wherever soft and stiff ones both take part. A cross-section is for direct capture by many phonons alone, into one final structure, and is the coefficient over √(3kT/m), with the density-of-states mass. It leaves out capture through excited or hydrogen-like states, other vibrations, Auger capture and light, so a real one can be far larger. The carrier is taken to be in its band, though many oxides trap holes by themselves. A host's atom between the sites, with an empty site beside it, has sometimes just swung aside by about 1 Å, with its bonds whole. A small v is a vacancy.", "notes_with_values_in_HSE06_unless_they_name_another_method": ["Some of these results are doubtful; see the notes after them."], "band_gap_eV": {"HSE06": 5.59, "DD-r²SCAN": 6.65, "HISS": 6.62, "r²SCAN": 4.91}, "level_above_valence_band_eV": {"HSE06": 0.84, "DD-r²SCAN": 1.38, "HISS": 1.3, "r²SCAN": 0.43}, "distance_between_the_minima_u½Å": {"HSE06": 1.28, "DD-r²SCAN": 1.33, "HISS": 1.37, "r²SCAN": 0.94}, "longest_move_of_an_atom_Å": {"HSE06": 0.17, "DD-r²SCAN": 0.17, "HISS": 0.18, "r²SCAN": 0.15}, "part_of_each_relaxation_energy_from_ions_beyond_the_cell_eV": 0.2, "states": [{"charge": 0, "net_spin_μB": 3, "structure_in_HSE06": "One Li lies on a 4-fold site of Al, with 4 N at 1.93 to 2.17 Å. One Mg lies on a 4-fold site of Al, with 4 N at 2.00 to 2.05 Å. Those two atoms are 3.08 Å apart.", "relaxation_energy_eV": {"HSE06": 0.65, "DD-r²SCAN": 0.83, "HISS": 0.95, "r²SCAN": 0.4}, "phonon_energy_meV": {"HSE06": 52, "DD-r²SCAN": 56, "HISS": 57, "r²SCAN": 49}, "Huang_Rhys_factor": {"HSE06": 10.0, "DD-r²SCAN": 13.0, "HISS": 15.0, "r²SCAN": 5.8}}, {"charge": -1, "net_spin_μB": 2, "structure_in_HSE06": "One Li lies on a 4-fold site of Al, with 4 N at 1.92 to 2.23 Å. One Mg lies on a 4-fold site of Al, with 4 N at 2.00 to 2.05 Å. Those two atoms are 3.22 Å apart.", "relaxation_energy_eV": {"HSE06": 0.73, "DD-r²SCAN": 0.89, "HISS": 0.99, "r²SCAN": 0.51}, "phonon_energy_meV": {"HSE06": 58, "DD-r²SCAN": 62, "HISS": 64, "r²SCAN": 58}, "Huang_Rhys_factor": {"HSE06": 11.0, "DD-r²SCAN": 13.0, "HISS": 14.0, "r²SCAN": 7.2}}], "electron_capture": {"reaction": "Li_Al–Mg_Al(0) + e⁻ → Li_Al–Mg_Al(-1)", "centre": "neutral", "energy_released_eV": {"HSE06": 4.75, "DD-r²SCAN": 5.27, "HISS": 5.31, "r²SCAN": 4.47}, "barrier_rests_on_an_extended_curve_in": "HSE06, DD-r²SCAN, HISS and r²SCAN", "barrier_on_the_curves_eV": {"HSE06": "over 2.5", "DD-r²SCAN": "over 2.5", "HISS": "over 2.5", "r²SCAN": "over 2.5"}, "Marcus's_barrier_eV": {"HSE06": "over 2.5", "DD-r²SCAN": "over 2.5", "HISS": "over 2.5", "r²SCAN": "over 2.5"}, "emitted_light_eV": {"HSE06": 4.02, "DD-r²SCAN": 4.38, "HISS": 4.32, "r²SCAN": 3.96}, "its_width_at_0_K_eV": {"HSE06": 0.46, "DD-r²SCAN": 0.53, "HISS": 0.59, "r²SCAN": 0.45}, "absorbed_light_that_frees_the_carrier_eV": {"HSE06": 5.4, "DD-r²SCAN": 6.1, "HISS": 6.26, "r²SCAN": 4.87}, "doubts_on_the_cross_section": "In HSE06 the capture releases over three times its relaxation energy, where one vibration gives far too little, and other routes usually take over. The coupling along the line is very weak, as it is where symmetry forbids it, so other vibrations, or a band just past the edge, may carry the capture.", "direct_multiphonon_cross_section_at_300_K_cm²": {"HSE06": "under 1e-24", "DD-r²SCAN": "under 1e-24", "HISS": "under 1e-24", "r²SCAN": "under 1e-24"}, "in_HSE06": {"coupling_eV_per_u½Å": 0.0036, "coupling_taken_at": "Li_Al–Mg_Al(0)", "Sommerfeld_factor_at_300_K": 1.0}}, "hole_capture": {"reaction": "Li_Al–Mg_Al(-1) + h⁺ → Li_Al–Mg_Al(0)", "centre": "attractive", "energy_released_eV": {"HSE06": 0.84, "DD-r²SCAN": 1.38, "HISS": 1.3, "r²SCAN": 0.43}, "barrier_rests_on_an_extended_curve_in": "HSE06, DD-r²SCAN, HISS and r²SCAN", "barrier_on_the_curves_eV": {"HSE06": 0.01, "DD-r²SCAN": 0.09, "HISS": 0.04, "r²SCAN": 0.0}, "Marcus's_barrier_eV": {"HSE06": 0.01, "DD-r²SCAN": 0.08, "HISS": 0.03, "r²SCAN": 0.0}, "emitted_light_eV": {"HSE06": 0.19, "DD-r²SCAN": 0.55, "HISS": 0.36}, "absorbed_light_that_frees_the_carrier_eV": {"HSE06": 1.57, "DD-r²SCAN": 2.26, "HISS": 2.29, "r²SCAN": 0.95}, "doubts_on_the_cross_section": "An attractive centre often captures much faster through its hydrogen-like states.", "direct_multiphonon_cross_section_at_300_K_cm²": {"HSE06": 5.9e-15, "DD-r²SCAN": 1.3e-15, "HISS": 3.4e-15, "r²SCAN": 4.8e-15}, "its_range_among_the_hybrids_in_decades": 0.7, "in_HSE06": {"coupling_eV_per_u½Å": 0.0094, "coupling_taken_at": "Li_Al–Mg_Al(0)", "Sommerfeld_factor_at_300_K": 16.0, "coefficient_at_300_K_cm³_per_s": 5.5e-08, "cross_section_cm²": {"150 K": 1.2e-14, "450 K": 3.9e-15}, "its_activation_energy_near_300_K_eV": -0.03}}, "agreement_between_methods": {"the_level_lies": {"in the gap's lower half": "HSE06, DD-r²SCAN, HISS and r²SCAN"}, "the_lower_barrier_on_the_curves_is": {"the hole's": "HSE06, DD-r²SCAN, HISS and r²SCAN"}, "the_electron's_capture_is": {"inverted": "HSE06, DD-r²SCAN, HISS and r²SCAN"}, "the_hole's_capture_is": {"inverted": "HSE06, DD-r²SCAN, HISS and r²SCAN"}, "range_of_λ_among_the_hybrids_as_percent_of_its_mean": 33}, "atoms_in_HSE06": {"orbital_that_takes_the_carrier": "By Löwdin's projections at x = 0.5 and one k-point, which can make like atoms differ, it has 52% on N7 (mostly p) and 12% on N1 (mostly p), and 4% on the half of the atoms that is furthest from the defect.", "bonds_and_near_distances_that_change_most_Å_from_0_to_-1": ["N7–Li1 2.165 → 1.920", "N6–Li1 2.103 → 2.232", "N5–Li1 2.051 → 2.152", "Al2–N7 1.900 → 1.827", "Al1–N7 1.916 → 1.850", "Al3–N7 1.897 → 1.837"], "columns": "atom | place at x = 0, in Å from the defect's middle | move to x = 1, in Å | moments at x = 0 and 1, in μB | Bader charges likewise", "nearest_atoms": ["Li1 | -0.77 -0.47 -1.25 | -0.15 -0.05 -0.06 | 0.08 0.04 | 0.88 0.87", "Mg1 | 0.77 0.47 1.25 | -0.01 0.00 0.00 | 0.03 0.02 | 1.68 1.68", "N1 | -0.84 -2.32 -1.80 | 0.02 -0.04 -0.01 | 0.12 0.05 | -2.37 -2.42", "N2 | 2.40 -0.54 0.65 | 0.00 0.00 0.00 | 0.00 0.00 | -2.47 -2.47", "N3 | 0.72 2.38 0.66 | 0.00 0.00 0.00 | 0.00 0.00 | -2.47 -2.47", "N4 | 0.71 0.43 3.29 | 0.01 0.00 0.01 | 0.05 0.04 | -2.43 -2.44", "N5 | -0.96 -0.52 0.80 | 0.01 0.00 0.05 | 0.69 0.68 | -1.80 -1.80", "N6 | 0.94 0.57 -1.86 | 0.00 0.00 0.00 | 0.68 0.68 | -1.82 -1.82", "N7 | -2.58 0.55 -1.87 | 0.11 -0.05 0.07 | 0.67 0.06 | -1.82 -2.41", "Al1 | -2.39 0.44 -3.78 | 0.01 0.01 0.12 | 0.03 0.01 | 2.48 2.48", "Al2 | -2.38 2.31 -1.17 | -0.02 -0.08 -0.04 | 0.03 0.00 | 2.48 2.48", "Al3 | -4.00 -0.50 -1.18 | 0.07 0.06 -0.03 | 0.03 0.01 | 2.48 2.48"]}, "curves_in_HSE06": {"columns": "x | Q in u½Å | the cell's energy in eV above its own minimum, of Li_Al–Mg_Al(0) | of Li_Al–Mg_Al(-1). Brackets mark a point that the curve leaves out, as one charge's electrons are changing their state there or before it, and a dash one that wasn't obtained.", "points": ["-2.22 | -2.84 | 2.582 | –", "-1.61 | -2.06 | 1.392 | –", "-1.05 | -1.34 | 0.597 | –", "-0.51 | -0.66 | 0.144 | (0.913)", "0.00 | 0.00 | 0.000 | 0.531", "0.25 | 0.32 | 0.033 | 0.328", "0.50 | 0.64 | 0.130 | 0.155", "0.75 | 0.96 | 0.280 | 0.041", "1.00 | 1.28 | (0.452) | 0.000", "1.47 | 1.88 | (0.738) | 0.157", "1.91 | 2.44 | – | 0.618", "2.35 | 3.00 | – | 1.418", "2.79 | 3.57 | – | 2.620"]}, "host_crystal": {"primitive_cell_Å": ["3.1071 0.0000 0.0000", "-1.5536 2.6908 0.0000", "0.0000 0.0000 4.9789"], "supercell_matrix": [[-4, 0, 0], [1, -2, 2], [2, 5, 0]], "nearest_image_Å": 12.4, "means_over_directions_in_r²SCAN": {"optical_permittivity": 4.24, "static_permittivity": 8.23, "mean_longitudinal_optical_phonon_meV": 113}, "masses_of_one_band_and_valley_in_HSE06": {"electron": {"density_of_states": 0.3, "harmonic_mean": 0.3}, "hole": {"density_of_states": 1.6, "harmonic_mean": 0.64}}}, "notes_on_the_results": {"notes_with_values_in_HSE06_unless_they_name_another_method": ["This Li_Al–Mg_Al(0) lies 0.07 eV above the lowest that was found at that charge, and so is metastable. The level between the two charges' lowest states is at 0.91 eV from the valence band's edge.", "In HSE06 and DD-r²SCAN the carrier changes its orbital on the defect between the minima. The curves keep to one orbital, so barriers beyond that change are less sure."]}, "run_times": ["HSE06 relaxation and search for lower electronic states in our DFT code, 4 runs (160 atoms): 22 to 32 s each on one H100.", "HSE06 in our DFT code: both charges' relaxations, the points of both curves, and the searches for lower electronic states (160 atoms): 147 s on one H100.", "HSE06 relaxation of the perfect supercell, and band edges in the primitive cell, in our DFT code (160 atoms): 16 s on one H200.", "HSE06 electron–phonon couplings with the band edges in our DFT code (160 atoms): 118 s on one H100.", "DD-r²SCAN in our DFT code: both charges' relaxations, the points of both curves, and the searches for lower electronic states (160 atoms): 207 s on one H100.", "DD-r²SCAN relaxation of the perfect supercell, and band edges in the primitive cell, in our DFT code (160 atoms): 17 s on one H200.", "HISS in our DFT code: both charges' relaxations, the points of both curves, and the searches for lower electronic states (160 atoms): 242 s on one H100.", "HISS relaxation of the perfect supercell, and band edges in the primitive cell, in our DFT code (160 atoms): 34 s on one H200.", "r²SCAN in our DFT code: both charges' relaxations, the points of both curves, and the searches for lower electronic states (160 atoms): 745 s on 32 vCPUs (AMD EPYC 9755).", "r²SCAN relaxation of the perfect supercell, and band edges in the primitive cell, in our DFT code (160 atoms): 12 s on one H200."]}